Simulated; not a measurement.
{"what": "the S 2p, Al 2p and O 1s XPS lines at a defect", "defect": "a dangling bond on N, backed by three Al", "passivant": "S in place of the N", "place": "1.3 Å into the Al₀.₂₅Ga₀.₇₅N from interface 2, the N face, (000-1), of Al₀.₂₅Ga₀.₇₅N under Al₂O₃", "stack": "Al₂O₃ on Al₀.₂₅Ga₀.₇₅N(0001)", "series": ["XPS lines: S in place of the N on the dangling bonds in a stack of Al₂O₃ on Al₀.₂₅Ga₀.₇₅N(0001)"], "model": "The clean cell has 285 atoms and is 11.5 × 11.5 Å in the plane. It repeats 13 Å of Al₀.₂₅Ga₀.₇₅N and 11 Å of amorphous Al₂O₃, with no vacuum. The cell is a periodic stack of 13 Å of Al₀.₂₅Ga₀.₇₅N(0001), at GaN's r²SCAN lattice in the plane, and 11 Å of amorphous Al₂O₃, of about 3.2 g/cm³. The alloy's Al atoms lie at random, while its band edges are those of an ordered crystal. The channel's two faces have 12 N–Al, 10 Ga–O, 4 Al–O, 3 N–H and 1 Ga–H bonds. The film has just enough oxygen to close every shell. The learned potentials NEP89 and PET-MAD melted the film and cooled it over about 110 ps, with restraints that kept the faces' chosen bonds, the layers and a small dipole, and hindered its crystallising. It was chosen from several such quenches for a clean gap and a weak field in the channel, in r²SCAN, as Al₂O₃ on GaN(0001), whose elements were then changed. r²SCAN made and undid 24 defects in it, to let it settle, and relaxed its atoms and its period. A real interface has many local structures, and this is only one model. The disorder of so small a cell leaves a built-in field of about 0.6 V/nm in the film, in HSE06, which shifts its levels with depth. The Al₂O₃ has partly ordered, following the crystal, with its O in five planes, so it is no true glass, though its band edges are taken as the glass's.", "method": "XPS binding energies by ΔSCF in VASP 6.6.1, with plane waves to 420 eV and PAW potentials, in the screened hybrid HSE06, the meta-GGA r²SCAN and the GGA PBEsol, each self-consistent. A binding energy is the total energy with one core electron taken from one atom, less the ground state's, with the atoms held. The valence electrons relax about the hole. The hole is spherical and has no spin, and the other core electrons are frozen, so there are no multiplets, spin–orbit splittings, satellites or widths. The structures were relaxed beforehand in our DFT code's HSE06. The runs have the one k-point (¼, ¼, ¼). The electron leaves the cell, and the hole's periodic images are removed by this study's own solution of Komsa and Pasquarello's model, with the layers' calculated optical permittivities. That leaves a lone hole at its nearest interface, with the thick layer on each side going on for ever, and with any layer of under 8.5 Å between them as it is. No layer has free carriers. The defect has the lowest form that a search found near its site, from starts that were built by rule or proposed by learned potentials. It's named as it was built, and its bonds show what it became. Only a few of the added and near atoms have a hole. Most near ones were picked for a bond to an added atom or for the largest change of their potential in our DFT code, so they aren't typical. Each charge has the spin that a search for lower electronic states found in our DFT code, and keeps it with the hole. Of the charges that stayed at the defect, those given are up to three that HSE06 has lowest as the Fermi level crosses the gap of Al₀.₂₅Ga₀.₇₅N, with the one at its top, and the neutral one of a bare O vacancy. None under −4 was tried, and those over +4 only for some impurities and added protons. The defect's own images are removed by that model too, with static permittivities, and its cell is lined up with the clean stack at the far atoms. The PAW files are Al_GW, Ga_d, H, N, O and S_GW. VASP's warning from BRMIX comes once, as a charged cell's run starts from neutral atoms' densities, and is harmless there. Where mixing didn't settle, a run went on by direct minimisation, and any error from FEXCP is that first try's.", "known_errors": "Against measurements, this study's HSE06 values (r²SCAN's at metals) were off on average by 0.32 eV (28.4%) in 55 shifts of atoms at interfaces or defects (with the right sign in 50 of the 51 of 0.3 eV or more), 0.33 eV (12.1%) in 16 shifts between layers (with the right sign in 16 of the 16 of 0.3 eV or more) and 0.42 eV (42% of a typical shift of 1 eV) in 38 lines counted from another element's or from a metal's Fermi level. Our marks are 25% with nine right signs in ten for each of the first two groups, and 0.5 eV for the third. By those, the first misses. Without GeO₂'s values, whose miss led us to change Ge's PAW file, the first group was 0.29 eV (26.6%) off, and the first misses. 49 more measured values have no calculated one. A measured peak's assignment to a bonding is itself often inferred, and some were measured on another shell, as Ga's and Ge's 3d. Of the shifts in the first two groups, O's 12 were 0.50 eV (32.1%) off. As a test of the frozen core, HSE06's shifts between gas molecules were set against all-electron ΔSCF in PySCF: S 2p was, on average over 2 shifts, 0.52 eV (7%) too large; Al 2p was, on average over 2 shifts, 0.15 eV (12%) off; O 1s was, on average over 15 shifts, 0.02 eV (1%) off. In r²SCAN, a cell of twice the area moved six shifts in three clean stacks by up to 0.04 eV (4% of a shift of 1 eV), and a 4 × 4 mesh of k-points by up to 0.01. A shift between two layers includes this model's interface dipole. Its error can only be judged from the band offsets, which have the functional's own error too. In our DFT code's HSE06 its barrier for holes from Al₀.₂₅Ga₀.₇₅N into amorphous Al₂O₃, at its (0001) face, is 0.77 eV (77%) under the median of 2 laboratories' measurements. Over this study's defects the size checks average 0.02, 0.03 and 0.07 eV at charges 0, ±1 and ±2 (about 9, 3 and 6% of the initial-state changes), though far-reaching forms have none. At ±3 and ±4, where few have one, the correction for the defect's images averages 0.4 eV (25%). No higher charge has one, so those are the least sure. ", "conventions": "A shift is positive where the binding energy is higher, and counts from a layer's mean line in the clean stack: Al 2p from that of the Al₀.₂₅Ga₀.₇₅N and O 1s from that of the amorphous Al₂O₃. A mean line is that of the layer's regular inner atoms, with their mean initial state and the mean screening of up to three of them. A shift's initial-state part is that of the core's Kohn–Sham level in the ground state, and its final-state part is the rest, which comes from how the hole is screened. Each binding energy is calculated as a difference from the same line in a gas, and put on an absolute scale by the measured S 2p₃/₂ at 170.2 eV in H₂S (as given in Jolly, Lawrence Berkeley Laboratory report LBL-2565, 1974), Al 2p at 79.33 eV in Al(C₅H₇O₂)₃ (as given in Schaaf, Lawrence Berkeley Laboratory preprint LBL-4176, 1975, on an old scale that is probably about 0.2 eV low) and O 1s at 539.9 eV in H₂O (as given in Huang, J. Chem. Theory Comput., 20, 7990, 2024). A shift uses no measured value. The valence edge of Al₀.₂₅Ga₀.₇₅N is its bulk's, at the layer's middle in the clean stack, in each functional's own bands, and a crystal's includes spin–orbit coupling. Its distance from this cell's last filled level is our DFT code's, with r²SCAN's for PBEsol. A measurement from the Fermi level is higher by that level's height over the edge. An IAO charge is an atom's charge in our DFT code's intrinsic atomic orbitals, in HSE06, without the hole. Atoms keep their numbers in the clean stack. A depth counts from the plane that divides two layers, which an interface's own atoms can lie on either side of. Interface 1 is the Ga face, (0001), of Al₀.₂₅Ga₀.₇₅N under Al₂O₃. Interface 2 is the N face, (000-1), of Al₀.₂₅Ga₀.₇₅N under Al₂O₃. Added atoms follow the last. A change is an atom's binding energy with the defect, less its own in the clean stack. Places in Å count from the defect's centre, with z across the layers.", "mean_lines_of_the_clean_stack": [{"line": "Al 2p", "layer": "Al₀.₂₅Ga₀.₇₅N", "inner_atoms": 11, "of_which_a_hole_counts_in_the_mean": 1, "shift_eV": "the zero", "Al 2p binding energy from the valence edge of Al₀.₂₅Ga₀.₇₅N, eV": {"HSE06": 71.44, "r²SCAN": 71.99, "PBEsol": 72.3}, "standard_deviation_of_their_initial_state_shifts_in_PBEsol_eV": 0.08, "slope_of_the_layer's_initial_state_shifts_along_z_in_PBEsol_eV_per_nm": -0.04, "part of the line that is screening by the other layers, in the continuum model, eV": 0.04}, {"line": "Al 2p", "layer": "amorphous Al₂O₃", "inner_atoms": 27, "of_which_a_hole_counts_in_the_mean": 3, "shift_eV": {"HSE06": 1.28, "r²SCAN": 1.3, "PBEsol": 1.19}, "Al 2p binding energy from the valence edge of Al₀.₂₅Ga₀.₇₅N, eV": {"HSE06": 72.72, "r²SCAN": 73.29, "PBEsol": 73.49}, "standard_deviation_of_their_initial_state_shifts_in_PBEsol_eV": 0.39, "slope_of_the_layer's_initial_state_shifts_along_z_in_PBEsol_eV_per_nm": 0.51, "part of the line that is screening by the other layers, in the continuum model, eV": -0.08}, {"line": "O 1s", "layer": "amorphous Al₂O₃", "inner_atoms": 40, "of_which_a_hole_counts_in_the_mean": 3, "shift_eV": "the zero", "O 1s binding energy from the valence edge of Al₀.₂₅Ga₀.₇₅N, eV": {"HSE06": 528.96, "r²SCAN": 529.58, "PBEsol": 529.88}, "standard_deviation_of_their_initial_state_shifts_in_PBEsol_eV": 0.44, "slope_of_the_layer's_initial_state_shifts_along_z_in_PBEsol_eV_per_nm": 0.51, "part of the line that is screening by the other layers, in the continuum model, eV": -0.09}], "the_same_atoms_in_the_clean_stack": [{"atom": "Al27", "place": "1.7 Å into the Al₀.₂₅Ga₀.₇₅N from interface 2", "bonds_angstrom": {"N42": 1.887, "N9": 1.891, "N12": 1.891, "N6": 1.926}, "iao_charge": 1.08, "Al 2p shift, eV": {"HSE06": 0.12, "r²SCAN": 0.12, "PBEsol": 0.12}, "parts_of_PBEsol's_shift_eV": {"initial_state": 0.01, "final_state": 0.11}}, {"atom": "O216", "place": "1.2 Å into the amorphous Al₂O₃ from interface 2", "bonds_angstrom": {"Al259": 1.755, "Al236": 1.776, "Al183": 1.809}, "bond_angles_degrees": [95, 112, 129], "iao_charge": -0.91, "O 1s shift, eV": {"HSE06": 0.73, "r²SCAN": 0.71, "PBEsol": 0.67}, "parts_of_PBEsol's_shift_eV": {"initial_state": 0.57, "final_state": 0.1}}], "with_the_defect": [{"charge": "0", "net_spin_moment_mu_B": 0, "Fermi levels at which our DFT code's HSE06 has it lowest of the charges that stayed at the defect, in eV over the valence edge of Al₀.₂₅Ga₀.₇₅N where that layer comes nearest, in a gap of 3.71 eV": [0.0, 3.71], "place": "0.7 Å into the Al₀.₂₅Ga₀.₇₅N from interface 2", "new_bonds_angstrom": {"Al20–S286": 2.23, "Al24–S286": 2.23, "Al27–S286": 2.25}, "atoms_with_a_hole": [{"atom": "S286", "which": "added", "place": "0.7 Å into the Al₀.₂₅Ga₀.₇₅N from interface 2", "bonds_angstrom": {"Al24": 2.231, "Al20": 2.232, "Al27": 2.248}, "bond_angles_degrees": [102, 103, 103], "iao_charge": -0.32, "S 2p₃/₂ binding energy from the valence edge of Al₀.₂₅Ga₀.₇₅N, eV": {"HSE06": 159.75, "r²SCAN": 160.26, "PBEsol": 160.61}}, {"atom": "Al27", "which": "bonded to the added S", "place": "1.7 Å into the Al₀.₂₅Ga₀.₇₅N from interface 2", "bonds_angstrom": {"N12": 1.868, "N9": 1.871, "N42": 1.878, "S286": 2.248}, "iao_charge": 0.96, "Al 2p shift, eV": {"HSE06": 0.1, "r²SCAN": 0.09, "PBEsol": 0.09}, "parts_of_PBEsol's_shift_eV": {"initial_state": 0.1, "final_state": -0.01}, "change_eV": {"HSE06": -0.02, "r²SCAN": -0.03, "PBEsol": -0.03}, "parts_of_PBEsol's_change_eV": {"initial_state": 0.09, "final_state": -0.12}}, {"atom": "O216", "which": "2.9 Å from the defect's centre", "place": "1.2 Å into the amorphous Al₂O₃ from interface 2", "bonds_angstrom": {"Al259": 1.743, "Al236": 1.769, "Al183": 1.789}, "bond_angles_degrees": [96, 115, 133], "iao_charge": -0.91, "O 1s shift, eV": {"HSE06": 0.54, "r²SCAN": 0.52, "PBEsol": 0.5}, "parts_of_PBEsol's_shift_eV": {"initial_state": 0.37, "final_state": 0.13}, "change_eV": {"HSE06": -0.19, "r²SCAN": -0.19, "PBEsol": -0.17}, "parts_of_PBEsol's_change_eV": {"initial_state": -0.2, "final_state": 0.03}}], "near_atoms_angstrom": {"S286": [0.0, 0.0, 0.0], "Al24": [1.89, 0.6, 1.04], "Al20": [-1.5, 1.41, 0.87], "Al27": [-0.48, -1.95, 1.0], "O216": [1.54, -1.6, -1.92], "O249": [-1.87, -0.68, -2.24], "N15": [3.06, -0.73, 0.47], "N10": [2.21, 2.27, 0.29], "N2": [-3.12, 0.74, 0.15], "N12": [0.82, -3.1, 0.32], "N9": [-2.2, -2.34, 0.39], "N7": [-1.0, 3.07, 0.18], "O219": [0.52, 2.41, -2.17], "N35": [-1.4, 1.24, 2.79], "Al259": [2.98, -0.8, -1.36], "N39": [1.7, 0.52, 2.89], "N42": [-0.46, -1.76, 2.87]}, "PBEsol's initial-state changes of the near atoms' lines, with no hole, eV": {"Al24 2p": 0.08, "Al20 2p": 0.07, "Al27 2p": 0.09, "O216 1s": -0.2, "O249 1s": -0.16, "N15 1s": 0.0, "N10 1s": -0.02, "N2 1s": 0.01, "N12 1s": -0.01, "N9 1s": 0.0, "N7 1s": -0.01, "O219 1s": -0.09, "N35 1s": 0.12, "Al259 2p": -0.02, "N39 1s": 0.11, "N42 1s": 0.12}}], "agreement_of_the_functionals_on_the_changes": {"margin": 0.1, "all methods": {"on_each_atom's_sign": {"agree": 1, "disagree": 0, "too_close_to_tell": 1}, "on_each_pair's_order": {"agree": 1, "disagree": 0}}, "r²SCAN against HSE06": {"on_each_atom's_sign": {"agree": 1, "disagree": 0, "too_close_to_tell": 1}, "on_each_pair's_order": {"agree": 1, "disagree": 0}, "mean_difference": -0.005, "mean_absolute_difference_as_percent_of_the_mean_size": 4.8, "mean_absolute_difference_in_changes_between_atoms_as_percent_of_their_mean_size": 5.9}, "PBEsol against HSE06": {"on_each_atom's_sign": {"agree": 1, "disagree": 0, "too_close_to_tell": 1}, "on_each_pair's_order": {"agree": 1, "disagree": 0}, "mean_difference": 0.005, "mean_absolute_difference_as_percent_of_the_mean_size": 14.3, "mean_absolute_difference_in_changes_between_atoms_as_percent_of_their_mean_size": 17.6}}, "median minutes for one hole on 32 CPUs, with each functional starting from the last one's orbitals": {"PBEsol": 5.3, "r²SCAN": 5.8, "HSE06": 42.6}, "run_times": ["single points of the ground state in VASP, in PBEsol, then r²SCAN, then HSE06, 2 runs (284 to 285 atoms): 2,836 to 2,915 s each on 32 vCPUs (AMD EPYC, Intel Xeon).", "single points with a core hole in VASP, in PBEsol, then r²SCAN, then HSE06, 12 runs (284 to 285 atoms): 2,008 to 20,908 s each on 32 vCPUs (AMD EPYC, Intel Xeon)."]}